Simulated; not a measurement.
{"material": "Sr2PbGe2", "space_group": "Cmmm (65)", "method": "Plane-wave PAW DFT in our DFT code, on a perfect, fully ordered crystal, which may really be disordered, or stable only at another pressure or temperature. The main method, r²SCAN, relaxed it at 0 K within its space group, and searched its primitive cell for a lower electronic or magnetic state. Its Fermi surface is in r²SCAN, PBEsol, LAK (the meta-GGA of Lebeda, Aschebrock and Kümmel), HSE06 and r²SCAN with spin–orbit coupling, all from that structure and any moments, with no further search. Spin–orbit coupling is left out unless it's named. The interpolated bands were cut into sheets at a row of energies, for a thermal mean at 295 K, and Chambers's formula was summed over the electrons' semiclassical orbits on them, without magnetic breakdown. Except in any section on phonons, the scattering isn't calculated. Every state is assumed to have either the same mean free path λ or the same relaxation time, whose size then cancels from the weak-field Hall coefficient.", "definitions": "The Hall tensor R is that of E = (R B) × J, and is negative for electrons. Its mean is a third of its trace. The Hall density is 1/|eR|, from that mean, and counts the carriers only for a single round pocket. ρλ is the resistivity times an equal path, and its mean is that of the mean conductivity. The Hall mobility is the size of the mean R over the mean resistivity, so in an anisotropic metal it mixes directions. It's left out where the anisotropy is extreme, or puts it above the mobility for every choice of axes. The ballistic conductance is per area of the named plane. x lies along a, y in the plane of a and b, and z at right angles to both.", "tests": "Our tests, as shares of a Hall tensor's largest component (or of 0.5e-10 m³/C, if that is more), for assumed scattering: in the main method, finer meshes and sheets moved about 4,000 metals' tensors at 0 K by a median 0.3%, about one in 100 by over 10%, and the worst by 56%. Our own sum over the triangles stands in for the orbits where the usual sheets failed, where ρλ differs over tenfold between directions, or where the tensors at 0 and 295 K lie very far apart. In PBEsol, VASP with BoltzTraP2 repeated 131 cells of up to 8 atoms within a median 2.5% for equal paths and 5% for equal times, though a tenth were over about 20% off, and the worst 73%. The finer settings moved the mean transverse magnetoresistance at 100 T nm by a median 0.3% of itself and up to 20%, where it's over 0.001%. HSE06's k-mesh is twice as coarse as the others', and neither it nor the phonons' meshes were tested.", "lab_check": "Our Hall coefficients missed their lab check, which was fixed beforehand for equal paths. In 15 nonmagnetic compounds at room temperature, two of them silicides and none an aluminide, the main method's differed from the measured ones by a median 59%, with one sign wrong, and 5 of 14 elements' signs were wrong too. For equal times the compounds' differed by 57%, with no sign wrong. With the phonons' own scattering they differed by 39%, with no sign wrong, in the 14 that gave a value. Most of the measurements are of films or were read off figures, and three doubtful ones were left out. Other studies of three of our worst misses, which we looked for only afterwards, differ from those used by up to tenfold and lie nearer to ours, so these figures may overstate our errors up to twofold.", "doubts": ["Some of these results are doubtful; see the notes after them."], "with_the_phonons'_scattering": "Its phonons weren't calculated, so its stability is unchecked too.", "Hall_coefficient_at_295_K_for_assumed_scattering_1e-10_m3_C": {"r²SCAN": {"equal_mean_free_paths": {"field along a": 3.6, "field along b": 0.546, "field along c": 5.83, "mean": 3.33}, "equal_relaxation_times": {"field along a": 1.15, "field along b": -0.64, "field along c": 2.63, "mean": 1.05}}, "PBEsol": {"equal_mean_free_paths": {"field along a": 2.38, "field along b": 0.007, "field along c": 4.79, "mean": 2.4}, "equal_relaxation_times": {"field along a": 0.898, "field along b": -0.615, "field along c": 3.23, "mean": 1.17}}, "LAK": {"equal_mean_free_paths": {"field along a": 5.71, "field along b": 0.538, "field along c": 6.2, "mean": 4.15}, "equal_relaxation_times": {"field along a": 1.8, "field along b": -0.363, "field along c": 3.85, "mean": 1.76}}, "HSE06": {"equal_mean_free_paths": {"field along a": 3.58, "field along b": 0.48, "field along c": 6.11, "mean": 3.39}, "equal_relaxation_times": {"field along a": 1.12, "field along b": -0.452, "field along c": 3.19, "mean": 1.29}}, "r²SCAN with spin–orbit coupling": {"equal_mean_free_paths": {"field along a": 0.619, "field along b": -0.863, "field along c": 7.68, "mean": 2.48}, "equal_relaxation_times": {"field along a": 0.421, "field along b": -1.73, "field along c": 7.48, "mean": 2.06}}}, "its_mean_for_equal_paths": {"sign": "All 5 methods with a value have it positive, though they share that assumption.", "range_across_methods_1e-10_m3_C": 1.75, "as_percent_of_their_mean_size": 56.0}, "from_that_mean": {"r²SCAN": {"sign": "as of holes", "Hall_density_1e22_per_cm3": 1.88, "Hall_density_per_atom": 0.545, "Hall_mobility_for_each_nm_of_path_cm2_V_s": 1.4}, "PBEsol": {"sign": "as of holes", "Hall_density_1e22_per_cm3": 2.61, "Hall_density_per_atom": 0.757, "Hall_mobility_for_each_nm_of_path_cm2_V_s": 1.1}, "LAK": {"sign": "as of holes", "Hall_density_1e22_per_cm3": 1.51, "Hall_density_per_atom": 0.437, "Hall_mobility_for_each_nm_of_path_cm2_V_s": 1.77}, "HSE06": {"sign": "as of holes", "Hall_density_1e22_per_cm3": 1.84, "Hall_density_per_atom": 0.535, "Hall_mobility_for_each_nm_of_path_cm2_V_s": 1.44}, "r²SCAN with spin–orbit coupling": {"sign": "as of holes", "Hall_density_1e22_per_cm3": 2.52, "Hall_density_per_atom": 0.731, "Hall_mobility_for_each_nm_of_path_cm2_V_s": 0.934}}, "by_band_in_r²SCAN_for_equal_paths": {"about": "The bands near the Fermi level, upwards in energy, but for those with next to no part. Two that a screw axis sticks together on a face of the zone count as one.", "bands": [{"percent_of_the_conductivity": 9.1, "part_of_the_mean_Hall_coefficient_1e-10_m3_C": 3.72}, {"percent_of_the_conductivity": 53.2, "part_of_the_mean_Hall_coefficient_1e-10_m3_C": 0.988}, {"percent_of_the_conductivity": 37.7, "part_of_the_mean_Hall_coefficient_1e-10_m3_C": -1.38}]}, "magnetoresistance": {"about": "The rise of the resistivity in a field, in % and to no finer than 0.001, for equal paths. It depends only on the field times the path. A mean is over fields and currents along x, y and z. These values have no lab check.", "transverse_mean": {"r²SCAN": {"100 T nm": 1.9, "1000 T nm": 46.0}, "PBEsol": {"100 T nm": 2.2, "1000 T nm": 51.0}, "LAK": {"100 T nm": 1.8, "1000 T nm": 45.0}, "HSE06": {"100 T nm": 1.8, "1000 T nm": 44.0}, "r²SCAN with spin–orbit coupling": {"100 T nm": 1.4, "1000 T nm": 41.0}}, "longitudinal_mean": {"r²SCAN": {"100 T nm": 0.36, "1000 T nm": 6.7}, "PBEsol": {"100 T nm": 0.5, "1000 T nm": 7.8}, "LAK": {"100 T nm": 0.4, "1000 T nm": 7.3}, "HSE06": {"100 T nm": 0.39, "1000 T nm": 7.0}, "r²SCAN with spin–orbit coupling": {"100 T nm": 0.19, "1000 T nm": 5.6}}, "in_r²SCAN_at_100_T_nm": {"field along x": {"current along x": 0.29, "current along y": 3.1, "current along z": 1.9}, "field along y": {"current along x": 0.65, "current along y": 0.46, "current along z": 1.0}, "field along z": {"current along x": 1.0, "current along y": 3.6, "current along z": 0.34}}}, "Fermi_surface": {"r²SCAN": {"rho_lambda_1e-16_ohm_m2": {"along a": 20.4, "along b": 29.7, "along c": 22.9, "mean": 23.7}, "mean_speed_1e5_m_s": 8.1, "ballistic_conductance_1e15_S_m2": {"(001)": 0.283, "(100)": 0.316, "(010)": 0.245, "(110)": 0.324, "(101)": 0.344, "(011)": 0.295, "(111)": 0.344}}, "PBEsol": {"rho_lambda_1e-16_ohm_m2": {"along a": 20.0, "along b": 26.3, "along c": 20.0, "mean": 21.7}, "mean_speed_1e5_m_s": 7.42, "ballistic_conductance_1e15_S_m2": {"(001)": 0.32, "(100)": 0.328, "(010)": 0.273, "(110)": 0.336, "(101)": 0.372, "(011)": 0.333, "(111)": 0.372}}, "LAK": {"rho_lambda_1e-16_ohm_m2": {"along a": 20.7, "along b": 33.0, "along c": 20.4, "mean": 23.5}, "mean_speed_1e5_m_s": 8.08, "ballistic_conductance_1e15_S_m2": {"(001)": 0.306, "(100)": 0.311, "(010)": 0.23, "(110)": 0.318, "(101)": 0.358, "(011)": 0.315, "(111)": 0.357}}, "HSE06": {"rho_lambda_1e-16_ohm_m2": {"along a": 20.4, "along b": 28.8, "along c": 23.0, "mean": 23.6}, "mean_speed_1e5_m_s": 8.94, "ballistic_conductance_1e15_S_m2": {"(001)": 0.282, "(100)": 0.316, "(010)": 0.252, "(110)": 0.325, "(101)": 0.345, "(011)": 0.295, "(111)": 0.345}}, "r²SCAN with spin–orbit coupling": {"rho_lambda_1e-16_ohm_m2": {"along a": 21.5, "along b": 37.0, "along c": 25.3, "mean": 26.5}, "mean_speed_1e5_m_s": 7.49, "ballistic_conductance_1e15_S_m2": {"(001)": 0.262, "(100)": 0.298, "(010)": 0.204, "(110)": 0.302, "(101)": 0.313, "(011)": 0.268, "(111)": 0.314}}}, "at_0_K": {"Hall_coefficient_1e-10_m3_C": {"r²SCAN": {"equal_mean_free_paths": {"field along a": 3.3, "field along b": 0.729, "field along c": 5.9, "mean": 3.31}, "equal_relaxation_times": {"field along a": 1.17, "field along b": -0.642, "field along c": 2.6, "mean": 1.04}}}, "largest_change_of_a_component_with_finer_meshes_and_sheets_in_r²SCAN": {"equal_mean_free_paths": {"1e-10_m3_C": 0.007, "percent_of_the_largest_component": 0.1}, "equal_relaxation_times": {"1e-10_m3_C": 0.009, "percent_of_the_largest_component": 0.3}}}, "copper_calculated_likewise": {"Hall_coefficient_at_295_K_1e-10_m3_C": {"with_the_phonons'_scattering": {"r²SCAN": -0.399, "PBEsol": -0.389, "RPBE": -0.477}, "equal_mean_free_paths": {"r²SCAN": -0.357, "PBEsol": -0.358, "LAK": -0.35, "HSE06": -0.375}, "equal_relaxation_times": {"r²SCAN": -0.452, "PBEsol": -0.453, "LAK": -0.444, "HSE06": -0.472}}, "transverse_magnetoresistance_at_100_T_nm_percent": {"r²SCAN": 0.027, "PBEsol": 0.027, "LAK": 0.027, "HSE06": 0.028}}, "structure_in_r²SCAN": {"conventional_cell": {"lengths_A": [4.027, 15.3868, 4.6869], "angles_deg": [90.0, 90.0, 90.0]}, "primitive_vectors_A": [[2.0135, -7.6934, 0.0], [2.0135, 7.6934, 0.0], [0.0, 0.0, 4.6869]], "fractional_sites": [["Sr", 0.8689, 0.1311, 0.0], ["Sr", 0.1311, 0.8689, 0.0], ["Pb", 0.5, 0.5, 0.5], ["Ge", 0.7015, 0.2985, 0.5], ["Ge", 0.2985, 0.7015, 0.5]]}, "notes_on_the_results": {"doubts": ["In HSE06 the program warned of a possible lower state, with a gap or unpaired spins, though true metals can get that warning too. None was searched for.", "For a field along at least one axis, the Hall coefficient's sign depends on the scattering."]}, "run_times": ["r²SCAN relaxation of the crystal, with a search for lower electronic states, in our DFT code (5 atoms): 215 s on 32 vCPUs (Intel Xeon).", "r²SCAN Fermi sheets at 295 K, with their orbits in a magnetic field, in our DFT code (5 atoms): 214 s on 16 vCPUs (Intel Xeon).", "r²SCAN Fermi sheets at 0 K, with their orbits in a magnetic field, in our DFT code, 2 runs (5 atoms): 65 to 110 s each on 16 vCPUs (Intel Xeon).", "PBEsol Fermi sheets at 295 K, with their orbits in a magnetic field, in our DFT code (5 atoms): 302 s on 16 vCPUs (Intel Xeon).", "LAK Fermi sheets at 295 K, with their orbits in a magnetic field, in our DFT code (5 atoms): 195 s on 16 vCPUs (AMD EPYC 9755).", "HSE06 Fermi sheets at 295 K, with their orbits in a magnetic field, in our DFT code (5 atoms): 195 s on 16 vCPUs (Intel Xeon).", "r²SCAN with spin–orbit coupling Fermi sheets at 295 K, with their orbits in a magnetic field, in our DFT code (5 atoms): 162 s on 16 vCPUs (AMD EPYC 9755)."]}